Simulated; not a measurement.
{"property": "local vibrational modes of a defect", "host": "germanium", "formula": "Ge", "defect": "S on a site of Ge", "symbol": "S_Ge", "charge": "0", "space_group_of_the_host": "Fd-3m", "series": ["Local modes of an atom on a site of Ge in germanium", "Local modes of S_Ge in germanium, by charge", "Local modes of S_Ge(0) across hosts"], "method": "Every value is calculated by DFT, and not measured, in the plane-wave PAW program VASP 6.6.1, and is in the meta-GGA r²SCAN unless it's under another method's name. The cell has 64 sites, on the measured lattice (at 298 K, doi:10.1107/S0021889875010965), with a shifted 2×2×2 k-mesh, a cutoff of 500 eV and the PAW files Ge_d and S_GW. Each run began with a rough one in PBEsol. The form and spin that it starts from were the lowest at this charge in HSE06, in a search of many sites, shapes and spins in our DFT code, on an earlier build, in which this charge is stable for some Fermi levels. That leaves out states whose carrier spreads into the host's bands. Such a search misses a lower form in about 4% of cases. r²SCAN relaxed that start, and moved the light atom (S#1) by ±0.02 Å along three axes. The other force constants began as the perfect supercell's in r²SCAN, with guessed springs for new bonds. Those that a local mode needs were then calculated, by further moves along it, until at least 95% of it lay along calculated moves. That analysis is by our own code. To compare methods, the GGAs PBEsol and RPBE were each set to relax the defect in that cell, and to move it there along the highest of those modes, up to three (only the highest of a degenerate set), allowing for a small change in their shape. All keep that one lattice. Each method's own would change its values. There is no dispersion term, spin–orbit coupling, temperature or zero-point expansion of the lattice.", "lab_check": "For modes of heavier atoms, r²SCAN passed a check against 45 measured lines in semiconductors, with none in an oxide. It found no mode for one. Its harmonic values of the rest were 2.0% off on average and 9% at worst, and its changes between defects in one host were 8% off, with the right sign in 269 of the 270 that were over 3%. HSE06 was about 2% off, and PBEsol and RPBE 3 to 4% too low. Over both H and heavier atoms, 45 isotope shifts were 4.6% off. Most of the measured lines were read in abstracts, reviews and tables, and no mode in a gap of the host's bands was among them.", "known_error": "No larger cell was tried in this host. In silicon, a cell of this size with this k-mesh mostly gave wavenumbers up to 3% lower than one of 216 sites, and another structure for H beside Pt or Ag. Harder PAW files at 950 eV changed 115 defects' modes by 0.5% on average and 7% at most. Moving every atom changed three defects' by at most 0.2%. A mode near a band's edge can count as local in one cell and not in another, and one can be missed if it's weakly localised, above all in a gap, or if it lies mostly on a displaced neighbour. Under 1,000 cm⁻¹ HSE06's values, which come from its forces, are now and then rough. ", "definitions": "A local mode here lies outside the perfect crystal's phonon bands (over 1% above their top, or in a gap and 2.5% clear of them), and has at least 30% of its kinetic energy on the light atoms and their neighbours. The defect's other atoms may have modes of their own, which are given apart, and only where they were calculated and lie over 2% above the bands. The point group is that of the atoms within about 3 Å of the defect, to 0.05 Å. Modes that it makes degenerate are given as one, at their mean, since the cell's shape and its k-points can split them, and can lower the point group too. Wavenumbers are harmonic unless they're called anharmonic, and are for each element's commonest isotope. Whether a mode shows in infrared absorption or Raman scattering isn't calculated. A light atom's force constants and own wavenumbers are with every other atom held, along its three principal axes, and aren't lines of a spectrum. Its quartiles are those of the wavenumbers among which its kinetic energy along that axis is shared once all atoms move. Inside the host's bands these are rough, since they rest mostly on the perfect crystal's force constants, and are no sharp lines. A small v is a vacancy.", "notes": ["In the search r²SCAN preferred a somewhat different structure, so in r²SCAN this one may be metastable.", "In a cell of 64 sites with one k-point its structure, its electrons or its highest mode changed, so the methods aren't compared there, and HSE06 wasn't run.", "Its values may then still depend on the cell's size and the k-points.", "PBEsol has no values, as by our test it relaxed to another structure, or put the unpaired electrons elsewhere."], "structure_in_r²SCAN": {"shape": "One S lies 0.94 Å from a 4-fold site of Ge, with 3 Ge at 2.39 Å.", "point_group": "C3v", "atoms_Å": {"S#1": "0.000 0.000 0.000", "Ge#2": "0.965 0.965 1.963", "Ge#3": "0.965 -1.963 -0.965", "Ge#4": "-1.962 0.965 -0.965"}, "largest_force_left_eV/Å": 0.006}, "electrons_in_r²SCAN": {"net_spin_μB": 0, "least_gap_within_one_spin_at_the_k_point_eV": 0.48, "energies_of_other_net_spins_above_it_unrelaxed_eV": {"2 μB": 0.53}}, "top_of_the_host's_phonon_bands_in_r²SCAN": "297 cm⁻¹, from the force constants of a perfect cell of 216 sites.", "local_modes": [{"r²SCAN_wavenumber_cm⁻¹": 301, "degeneracy": 2, "split_in_this_cell_into_cm⁻¹": [301, 301], "lies": "1% above the host's phonon bands", "shares_of_its_kinetic_energy": {"S#1": 0.53, "Ge#3": 0.08, "Ge#2": 0.08, "Ge#4": 0.08}, "isotopes_in_r²SCAN": [{"change": "³⁴S in place of ³²S at S#1", "no_value": "It then mixes with other modes, or no longer counts as local."}], "by_method_cm⁻¹": {"r²SCAN": 301, "RPBE": 298}, "methods'_range_as_%_of_their_mean": 0.9}], "light_atoms_in_r²SCAN": [{"atom": "S#1", "neighbours_Å": {"Ge#4": 2.39, "Ge#2": 2.391, "Ge#3": 2.391}, "principal_axes": [{"axis": "0.69 -0.72 -0.03", "force_constant_eV/Å²": 8.42, "own_wavenumber_cm⁻¹": 268, "quartiles_cm⁻¹": [270, 300, 300]}, {"axis": "0.44 0.38 0.82", "force_constant_eV/Å²": 8.41, "own_wavenumber_cm⁻¹": 267, "quartiles_cm⁻¹": [270, 300, 300]}, {"axis": "0.58 0.58 -0.58", "force_constant_eV/Å²": 1.19, "own_wavenumber_cm⁻¹": 100, "quartiles_cm⁻¹": [50, 70, 130]}]}], "bonds_by_method_Å": {"mean from S#1 to Ge#4, Ge#2 and Ge#3": {"r²SCAN": 2.391, "RPBE": 2.403}}, "host_crystal": {"primitive_cell_Å": ["0.0000 2.8289 -2.8289", "-2.8285 -2.8288 0.0000", "0.0000 2.8289 2.8289"], "supercell_matrices": {"64 sites": [[2, 4, 2], [2, 0, 2], [2, 0, -2]]}}, "run_times": ["r²SCAN relaxation, force constants and local modes, in VASP, in the small cell, on a 2×2×2 k-mesh (64 atoms): 4,257 s on 32 vCPUs (Intel Xeon).", "r²SCAN relaxation and displacements, in VASP, in the small cell (64 atoms): 2,388 s on 16 vCPUs (AMD EPYC).", "PBEsol relaxation and displacements, in VASP, in the small cell, on a 2×2×2 k-mesh (64 atoms): 1,883 s on 32 vCPUs (AMD EPYC).", "RPBE relaxation and displacements, in VASP, in the small cell, on a 2×2×2 k-mesh (64 atoms): 1,135 s on 32 vCPUs (Intel Xeon).", "r²SCAN single point at another spin, in VASP, in the small cell, on a 2×2×2 k-mesh (64 atoms): 791 s on 32 vCPUs (AMD EPYC)."]}